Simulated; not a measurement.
{"formula": "La3GaO6", "space_group": "Cmc2_1", "property": "point defect", "of": {"defect": "Cl on O's site", "site": ["O", "4a", 0, 0.4547, 0.6992]}, "method": {"name": "HSE06 supercell at one k-point, with the atoms held where r²SCAN left them after a search in PBEsol, and corrected for its size", "program": "VASP 6.6.1, with our DFT code for the band gap and the permittivities, and pydefect 0.10.1 for the correction", "known_error": "Twenty donors' levels were 0.13 eV from measured ones on average, but the eight deeper than 0.1 eV were 0.3 off and the worst 1.2."}, "notes": ["Only the nearest neighbours are listed, so longer bonds may be left out.", "The remaining notes are on the crystal's structure and ground state.", "The gap in r²SCAN is typically 20 to 30% too narrow, by our tests."], "caution": "Some of these results are doubtful; see the notes after them.", "values": {"host_band_gap_eV": 5.48, "stable_charges": [1, -1], "transition_levels": [{"charges": "+1/-1", "above_valence_band_eV": 4.25, "below_conduction_band_eV": 1.23}]}, "structure": {"cell": {"a": 9.404, "b": 11.829, "c": 5.684}, "sites": [["La", "4a", 0, 0.1053, 0], ["La", "8b", 0.1937, 0.3929, 0.0375], ["Ga", "4a", 0, 0.3085, 0.5752], ["O", "4a", 0, 0.286, 0.2537], ["O", "4a", 0, 0.4547, 0.6992], ["O", "8b", 0.1516, 0.2402, 0.7365], ["O", "8b", 0.159, 0.0114, 0.2719]], "relaxed_in": "r²SCAN", "starting_structure": "a calculated one from the Materials Project"}, "ground_state": {"method": "r²SCAN", "program": "our DFT code", "energy_above_hull_meV_per_atom": 0, "magnetic_order": "none"}, "notes_on_the_results": {"notes": ["Charges from +1 to −1 were calculated, in a supercell of 60 atoms whose images lie 9.5 Å apart. There, at one mean-value k-point, away from Γ, VASP relaxed 13 defect structures with PBEsol, and then, with r²SCAN, the best at each charge that the defect held. A relaxation stops, often at its first step in the second functional, once it is predicted to gain under 4 meV more in the first or 8 meV in the second, and that gain is counted. One that runs out of steps may have up to 50 meV left. The size correction (after Kumagai and Oba) uses a static permittivity of 16.4 to 18.5 by axis. Of three sites it is on the one that is lowest at a charge of +1, by 0.26 and 0.90 eV in PBEsol. Its other charges were started only there, and on another site its levels may differ. Of the four sites that O has, only three were calculated.", "VASP then ran HSE06 on three of the defect's structures and on the perfect cell, with the atoms held. Those are the states that were stable in r²SCAN or might become so, and the hybrid hasn't tested any other charge. The valence-band top is the perfect cell's highest level, moved by r²SCAN's step from its k-point to the true top, and the gap of 5.5 eV is HSE06's by our DFT code.", "As the Fermi level rises through the gap, the defect's charge goes from +1 to −1. (+1/−1) lies 4.25 eV above the valence-band top and 1.23 eV below the conduction-band bottom. It takes more than one electron at once (negative U), and there the charge 0 lies 0.19 eV higher.", "Counting from the valence-band top, the study from r²SCAN's energies, in the same gap, has (+1/−1) at 4.13 eV.", "At a charge of +1, it has 1 Ga at 2.31 Å and 4 La at 2.89 to 2.99 Å, where O had 1 Ga at 1.87 Å and 4 La at 2.72 to 2.75 Å. At a charge of −1, it has 1 Ga at 2.65 Å, 4 O at 2.91 to 3.11 Å and 4 La at 2.95 to 3.01 Å, where O had 1 Ga at 1.87 Å, 4 La at 2.72 to 2.75 Å and 4 O at 2.92 to 3.22 Å, and lies 0.4 Å off the site, and one Ga atom has moved 1.1 Å away from the defect's site.", "Much of the conduction-band bottom lies on La, whose 4f levels r²SCAN misplaces, so the defect's levels are less sure than usual.", "HSE06 often makes so wide a gap too narrow, by a few tenths of an eV or, in the widest, by over 2 eV, so levels may lie further from one edge or both than is given, and one just inside the true gap may be missed."]}, "run_times": {"this_property": ["Our DFT code, r²SCAN single point (20 atoms, 32 k-points): 17 s on 4 vCPUs (AMD EPYC).", "Our DFT code, HSE06 single point with band energies (20 atoms, 16 k-points, bands at 1 k-point): 1.8 min on 16 vCPUs (AMD EPYC).", "Our DFT code, r²SCAN single point with band energies (20 atoms, 54 k-points, bands at 4 k-points): 24 s on 4 vCPUs (AMD EPYC).", "Our DFT code, r²SCAN DFPT Γ-point phonons, permittivity and Born charges with their ground state (20 atoms, 32 k-points, further k-points of its own for the field's response): 55 s on 16 vCPUs (AMD EPYC).", "pydefect, finite-size charge corrections, 14 runs: 2 to 4 s each on 4 vCPUs, summing to 30 s.", "Its runs, timed or not, include those on the perfect crystal, and the semilocal search for the defect's structures."]}}